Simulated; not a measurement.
{"material": "Ti₂AlC on AlGaN₂(10-10)", "family": "contacts to nitride semiconductors", "design": {"semiconductor": "AlGaN2", "face": "(10-10)", "contact": "Ti2AlC"}, "name": "Ti₂AlC on AlGaN₂(10-10)", "semiconductor": "AlGaN2", "semiconductor_face": "(10-10)", "contact": "Ti2AlC", "contact_structure": "MAX phase", "contact_space_group": "P6_3/mmc", "spin": "none, so any magnetic order is left out", "terminating_element": null, "segregated_element": null, "method": "Periodic cells of alternating semiconductor and contact, each with two interfaces and its own orientation of the contact, which takes the strain. The learned potential PET-MAD chose each cell's endings and arrangement. Our DFT code then relaxed all but the semiconductor's middle in r²SCAN (PAW, 480 eV). A barrier joins r²SCAN's Fermi level to the bulk's HSE06 band edges through the electrostatic potential in that middle, with spin–orbit coupling in the valence edge. It is the named face's, and the interface energy is the mean of that face's and the opposite one's. The interface energy is against the bulk semiconductor and the strained contact, whose strain energy is the learned potential's, at the chemical potentials given, which are in the middle of any range that is left free, and against the pure element for any added atoms. That with no reservoir has each cell at the potentials that favour it least, of those that the two crystals allow with the difference between the two mixed elements held as given. A relaxation has settled once its forces are under 0.12 eV/Å and the next step promises under 0.03 eV, or once they are under 0.35 eV/Å and two steps have gained under 0.03 eV.", "check_against_measurements": {"summary": "This method failed its comparison with measurements on such contacts. Against published electron barriers of 13 contacts on GaN and AlN, it was 1.16 eV off (root mean square), though studies of n-type and p-type layers differ by more than that among themselves. Within one study, the difference between two contacts was 1.00 eV off, which is worse than the 0.42 eV of predicting none. AlGaN₂, BN, most compounds and interface energies are unchecked. That comparison came before the search was made to favour stoichiometric faces, and a rerun of most of its cases was still worse than predicting none. The calculated gaps of GaN and AlN are 3.15 and 5.61 eV, against a measured 3.43 (Liu et al., MRS Proceedings) and 6.02 (Physical Review B 82, 075208, 2010). So these values are this method's, and aren't known to be a real contact's.", "properties": {}}, "notes": ["this face is nonpolar, but the ordered crystal's two sides differ, so the barrier is one side's, and is rough, as the potential's slope in the semiconductor's middle is followed in a straight line to the face", "every interface is clean and at 0 K; the search lets the outer 3 to 4 Å of each crystal mix, which for a reactive metal can take up most or all of the contact, as that may be only 11 Å thick", "the search is short and can miss the lowest arrangement, and the barriers have no image lowering or band bending", "the k-mesh is shifted to leave out the zone's centre, so states at a band's very edge aren't sampled; a negative barrier means that the Fermi level lies in the band, and its size is rough", "VASP supplied the band edges' small steps from the k-mesh to the true extrema, and the spin–orbit shift", "the two mixed elements' chemical potentials differ as the energies of formation of AlN and GaN do, or as nearly as the contact allows", "in choosing the cells, any more or less N than a stoichiometric face has was priced at whichever end of the semiconductor's range of chemical potentials favours it least", "AlGaN₂ is an ordered crystal, which stands for the alloy with equal parts"], "caution": "Some of these results are doubtful; see the notes after them.", "electron_barrier_eV": 1.4, "hole_barrier_eV": 2.78, "hse06_band_gap_eV": 4.18, "interface_energy_J_per_m2": -1.34, "interface_energy_with_no_reservoir_J_per_m2": -0.7, "values_are": "means over the cells", "cells_without_a_result": 0, "barrier_standard_error_eV": 0.27, "barrier_standard_error_is": "from the 0.27 eV by which such a contact's cells usually scatter", "chemical_potentials_against_the_elements_eV": {"Al": -2.6, "Ga": -0.65, "N": -0.65, "Ti": -0.18, "C": -0.36}, "cells": [{"contact_face": "(0001)", "contact_strains_percent": [3.0, -3.7], "area_angstrom2": 32.1, "formula": "C16Al28Ga18N34Ti32", "electron_barrier_eV": 1.4, "hole_barrier_eV": 2.78, "interface_energy_J_per_m2": -1.34, "rough_electron_barrier_at_the_opposite_face_eV": 1.35, "k_mesh": [6, 6, 1], "largest_force_eV_per_angstrom": 0.099, "relaxation_settled": true, "thickest_mixed_layer_angstrom": 0.0, "contact_atoms": 60, "contact_atoms_over_3.6_angstrom_from_the_semiconductors": 46, "structure_from_the_learned_potential": {"lattice_angstrom": [[3.145, 5.098, 0.0], [-3.145, 5.098, 0.0], [-0.006, 1.786, 48.437]], "species": ["Ti", "Ti", "Ti", "Ti", "C", "C", "C", "C", "Ti", "Ti", "Ti", "Ti", "N", "N", "Ga", "Ga", "Al", "Al", "N", "N", "N", "N", "Ga", "Ga", "Al", "N", "Al", "N", "Ga", "N", "Ga", "N", "Al", "N", "Al", "N", "Ga", "N", "Ga", "N", "Al", "N", "Al", "N", "Ga", "N", "Ga", "N", "Al", "N", "Al", "N", "Ga", "N", "Ga", "N", "Al", "N", "Al", "N", "Ga", "N", "Ga", "N", "Al", "Al", "N", "N", "N", "N", "Ga", "Ga", "Al", "Al", "N", "N", "N", "N", "Ga", "Ga", "Ti", "Ti", "Ti", "Ti", "C", "C", "C", "C", "Ti", "Ti", "Ti", "Ti", "Al", "Al", "Al", "Al", "Ti", "Ti", "Ti", "Ti", "C", "C", "C", "C", "Ti", "Ti", "Ti", "Ti", "Al", "Al", "Al", "Al", "Ti", "Ti", "Ti", "Ti", "C", "C", "C", "C", "Ti", "Ti", "Ti", "Ti", "Al", "Al", "Al", "Al"], "cartesian_positions_angstrom": [[1.568, 5.784, -14.422], [-1.578, 5.784, -14.422], [-0.004, 3.206, -14.394], [-0.004, 8.304, -14.394], [-0.004, 10.032, -13.285], [-0.004, 4.934, -13.285], [1.569, 7.479, -13.281], [-1.576, 7.479, -13.281], [-1.576, 4.201, -12.114], [1.569, 4.202, -12.114], [-0.004, 1.483, -12.039], [-0.004, 6.58, -12.039], [-1.574, 5.669, -10.62], [1.571, 5.669, -10.62], [1.571, 7.622, -10.24], [-1.575, 7.622, -10.24], [-1.572, 5.104, -8.721], [1.574, 5.104, -8.721], [1.574, 3.22, -8.516], [-1.572, 3.22, -8.516], [0.0, 0.578, -7.788], [0.0, 5.676, -7.788], [0.001, 7.623, -7.652], [0.001, 2.526, -7.652], [0.001, 5.108, -5.912], [-0.0, 3.219, -5.884], [0.001, 0.011, -5.912], [-0.0, 8.316, -5.884], [-1.573, 2.55, -4.994], [1.573, 5.681, -4.994], [1.573, 2.55, -4.994], [-1.573, 5.681, -4.994], [1.573, 5.109, -3.178], [1.573, 3.217, -3.178], [-1.573, 5.109, -3.178], [-1.573, 3.217, -3.178], [0.0, 2.55, -2.27], [0.0, 0.584, -2.27], [0.0, 7.647, -2.27], [0.0, 5.681, -2.27], [0.0, 0.012, -0.454], [0.0, 8.314, -0.454], [0.0, 5.109, -0.454], [0.0, 3.217, -0.454], [1.573, 2.55, 0.454], [-1.573, 5.681, 0.454], [-1.573, 2.55, 0.454], [1.573, 5.681, 0.454], [-1.573, 5.109, 2.27], [-1.573, 3.217, 2.27], [1.573, 5.109, 2.27], [1.573, 3.217, 2.27], [0.0, 7.647, 3.178], [0.0, 5.681, 3.178], [0.0, 2.55, 3.178], [0.0, 0.584, 3.178], [0.0, 5.109, 4.994], [0.0, 3.217, 4.994], [0.0, 0.012, 4.994], [0.0, 8.314, 4.994], [-1.573, 2.551, 5.888], [1.572, 5.685, 5.908], [1.573, 2.551, 5.888], [-1.573, 5.685, 5.908], [1.573, 5.107, 7.708], [-1.572, 5.107, 7.708], [-1.573, 3.214, 7.723], [1.572, 3.214, 7.723], [-0.0, 0.584, 8.624], [-0.0, 5.681, 8.624], [0.0, 2.542, 8.604], [0.0, 7.639, 8.604], [-0.0, 10.206, 10.419], [-0.0, 5.109, 10.419], [-0.001, 3.225, 10.451], [-0.001, 8.322, 10.45], [1.572, 5.659, 11.319], [-1.574, 5.659, 11.319], [1.573, 7.657, 11.352], [-1.572, 7.657, 11.352], [1.571, 5.9, 13.345], [-1.574, 5.9, 13.345], [-0.002, 3.32, 13.481], [-0.002, 8.418, 13.481], [-0.001, 1.617, 14.546], [-0.001, 6.715, 14.546], [-1.574, 4.188, 14.577], [1.572, 4.188, 14.577], [-0.001, 5.018, 15.72], [-0.001, 10.116, 15.72], [1.572, 7.565, 15.728], [-1.574, 7.565, 15.728], [1.568, 5.848, 18.006], [-0.005, 8.398, 18.006], [-0.005, 3.301, 18.006], [-1.578, 5.848, 18.006], [1.566, 7.563, 20.287], [-0.006, 10.112, 20.288], [-0.006, 5.015, 20.288], [-1.579, 7.563, 20.287], [-0.006, 6.725, 21.438], [1.567, 4.176, 21.438], [-1.579, 4.176, 21.438], [-0.006, 1.628, 21.438], [1.566, 5.888, 22.589], [-0.006, 8.437, 22.589], [-0.006, 3.34, 22.589], [-1.579, 5.888, 22.589], [1.565, 7.607, 24.873], [-0.008, 10.156, 24.873], [-0.008, 5.058, 24.873], [-1.58, 7.607, 24.873], [1.567, 5.883, 27.155], [-0.005, 8.431, 27.155], [-0.005, 3.334, 27.155], [-1.578, 5.883, 27.155], [-0.005, 6.719, 28.303], [1.568, 4.17, 28.303], [-1.578, 4.17, 28.303], [-0.005, 1.621, 28.303], [1.568, 7.557, 29.458], [-0.005, 10.106, 29.456], [-0.005, 5.009, 29.456], [-1.578, 7.557, 29.458], [1.563, 5.838, 31.741], [-0.01, 8.391, 31.74], [-0.01, 3.294, 31.74], [-1.582, 5.838, 31.741]]}, "structure_relaxed_in_r2scan": {"lattice_angstrom": [[3.145, 5.098, 0.0], [-3.145, 5.098, 0.0], [-0.003, 1.785, 48.416]], "species": ["Ti", "Ti", "Ti", "Ti", "C", "C", "C", "C", "Ti", "Ti", "Ti", "Ti", "N", "N", "Ga", "Ga", "Al", "Al", "N", "N", "N", "N", "Ga", "Ga", "Al", "N", "Al", "N", "Ga", "N", "Ga", "N", "Al", "N", "Al", "N", "Ga", "N", "Ga", "N", "Al", "N", "Al", "N", "Ga", "N", "Ga", "N", "Al", "N", "Al", "N", "Ga", "N", "Ga", "N", "Al", "N", "Al", "N", "Ga", "N", "Ga", "N", "Al", "Al", "N", "N", "N", "N", "Ga", "Ga", "Al", "Al", "N", "N", "N", "N", "Ga", "Ga", "Ti", "Ti", "Ti", "Ti", "C", "C", "C", "C", "Ti", "Ti", "Ti", "Ti", "Al", "Al", "Al", "Al", "Ti", "Ti", "Ti", "Ti", "C", "C", "C", "C", "Ti", "Ti", "Ti", "Ti", "Al", "Al", "Al", "Al", "Ti", "Ti", "Ti", "Ti", "C", "C", "C", "C", "Ti", "Ti", "Ti", "Ti", "Al", "Al", "Al", "Al"], "cartesian_positions_angstrom": [[1.571, 5.803, -14.426], [-1.574, 5.803, -14.426], [-0.002, 3.219, -14.374], [-0.002, 8.316, -14.374], [-0.002, 10.042, -13.271], [-0.002, 4.944, -13.271], [1.571, 7.492, -13.263], [-1.574, 7.492, -13.263], [-1.574, 4.213, -12.107], [1.571, 4.213, -12.107], [-0.002, 1.494, -12.056], [-0.002, 6.592, -12.056], [-1.574, 5.667, -10.612], [1.572, 5.667, -10.612], [1.572, 7.602, -10.236], [-1.574, 7.602, -10.236], [-1.573, 5.108, -8.735], [1.572, 5.108, -8.735], [1.572, 3.228, -8.509], [-1.573, 3.228, -8.509], [-0.0, 0.584, -7.777], [-0.0, 5.681, -7.777], [-0.001, 7.631, -7.656], [-0.001, 2.534, -7.656], [-0.0, 5.109, -5.924], [-0.0, 3.218, -5.875], [-0.0, 0.012, -5.924], [-0.0, 8.316, -5.875], [-1.573, 2.55, -4.994], [1.573, 5.681, -4.994], [1.573, 2.55, -4.994], [-1.573, 5.681, -4.994], [1.573, 5.109, -3.178], [1.573, 3.217, -3.178], [-1.573, 5.109, -3.178], [-1.573, 3.217, -3.178], [0.0, 2.55, -2.27], [0.0, 0.584, -2.27], [0.0, 7.647, -2.27], [0.0, 5.681, -2.27], [0.0, 0.012, -0.454], [0.0, 8.314, -0.454], [0.0, 5.109, -0.454], [0.0, 3.217, -0.454], [1.573, 2.55, 0.454], [-1.573, 5.681, 0.454], [-1.573, 2.55, 0.454], [1.573, 5.681, 0.454], [-1.573, 5.109, 2.27], [-1.573, 3.217, 2.27], [1.573, 5.109, 2.27], [1.573, 3.217, 2.27], [0.0, 7.647, 3.178], [0.0, 5.681, 3.178], [0.0, 2.55, 3.178], [0.0, 0.584, 3.178], [0.0, 5.109, 4.994], [0.0, 3.217, 4.994], [0.0, 0.012, 4.994], [0.0, 8.314, 4.994], [-1.573, 2.549, 5.896], [1.573, 5.684, 5.902], [1.573, 2.549, 5.896], [-1.573, 5.684, 5.902], [1.572, 5.103, 7.715], [-1.573, 5.103, 7.715], [-1.573, 3.21, 7.716], [1.572, 3.21, 7.716], [-0.0, 0.58, 8.622], [-0.0, 5.678, 8.622], [-0.0, 2.535, 8.611], [-0.0, 7.633, 8.611], [-0.001, 10.198, 10.439], [-0.001, 5.1, 10.439], [-0.001, 3.216, 10.426], [-0.001, 8.313, 10.426], [1.572, 5.647, 11.336], [-1.573, 5.647, 11.336], [1.572, 7.666, 11.37], [-1.574, 7.666, 11.37], [1.571, 5.904, 13.358], [-1.574, 5.904, 13.358], [-0.002, 3.346, 13.492], [-0.002, 8.443, 13.492], [-0.002, 1.653, 14.554], [-0.002, 6.75, 14.554], [-1.575, 4.204, 14.594], [1.571, 4.204, 14.594], [-0.002, 5.045, 15.727], [-0.002, 10.142, 15.727], [1.571, 7.576, 15.737], [-1.575, 7.576, 15.737], [1.57, 5.819, 18.01], [-0.003, 8.364, 18.011], [-0.003, 3.267, 18.011], [-1.575, 5.819, 18.01], [1.569, 7.579, 20.291], [-0.003, 10.128, 20.29], [-0.003, 5.03, 20.29], [-1.576, 7.579, 20.291], [-0.003, 6.738, 21.443], [1.569, 4.189, 21.443], [-1.576, 4.189, 21.443], [-0.003, 1.64, 21.443], [1.569, 5.896, 22.592], [-0.004, 8.445, 22.593], [-0.004, 3.348, 22.593], [-1.576, 5.896, 22.592], [1.569, 7.66, 24.877], [-0.004, 10.209, 24.876], [-0.004, 5.112, 24.876], [-1.577, 7.66, 24.877], [1.568, 5.892, 27.16], [-0.004, 8.44, 27.16], [-0.004, 3.343, 27.16], [-1.577, 5.892, 27.16], [-0.004, 6.733, 28.311], [1.568, 4.184, 28.309], [-1.577, 4.184, 28.309], [-0.004, 1.636, 28.311], [1.568, 7.574, 29.464], [-0.004, 10.122, 29.46], [-0.004, 5.024, 29.46], [-1.577, 7.574, 29.464], [1.568, 5.801, 31.746], [-0.004, 8.361, 31.734], [-0.004, 3.264, 31.734], [-1.577, 5.801, 31.746]]}}], "notes_on_the_results": {"notes": ["a negative interface energy may mean that the two crystals gain by reacting, or may come from where a free chemical potential was put in its range. The barrier is that of the arrangements found, and another search could give a different one", "the search could add or remove atoms at the chemical potentials given, as if from a reservoir, and the interface energy includes what that gained; had the two crystals been their only source, with pure elements left over or the alloy's proportions shifted, the same cells would give −0.70 J/m², or less if those elements reacted in turn"]}, "run_times": ["structure search with the learned potential PET-MAD (128 atoms): 658 s on 16 vCPUs (AMD EPYC).", "r²SCAN relaxation in our DFT code (128 atoms): 221 s on 16 vCPUs (Intel Xeon).", "r²SCAN single point in our DFT code (128 atoms): 1,181 s on 16 vCPUs (Intel Xeon)."]}